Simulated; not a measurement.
{"formula": "CuHg2AlTe4", "space_group": "Pmn2_1", "property": "Raman spectrum", "method": {"name": "harmonic modes at Γ, from force constants by displacements in r²SCAN+rVV10, and Born charges and Raman tensors by perturbation theory in r²SCAN, with Placzek's formula for a powder's areas at 532 nm and 300 K, off resonance", "program": "The DFT code, with our own scripts for the modes, their symmetries and their areas", "known_error": "In our tests on 40 insulators, half of 110 measured Raman lines were met within 1.4%, and nine in ten within 7%."}, "notes": ["Strongest means of largest area. Widths aren't calculated, and a narrow line may stand taller.", "Only a few kinds of bond are examined in naming a mode's motion, so it may also stretch others.", "Polar modes are given at their transverse frequencies, with only the Raman area that is scattered within about 15 cm⁻¹ of those. Their longitudinal and oblique waves scatter at other frequencies, and are left out of the lines, the total and the shares.", "Copper's filled 3d levels lie too high in r²SCAN, which often makes the gap far too narrow, so the electrons' response may be several times too large.", "Stability away from Γ wasn't calculated.", "The values leave out spin–orbit coupling.", "The remaining notes are on the crystal's structure and ground state.", "The ground state's two gaps alone don't show whether spin–orbit coupling has inverted the bands.", "r²SCAN+rVV10 puts Cu's and Ag's filled d levels too high, so such a compound's gap is typically 0.6 to 1.1 eV too narrow, and can close.", "With spin–orbit coupling a gap in r²SCAN+rVV10 is usually too narrow, unless the bands are inverted, so it needn't be nearer the real one than the gap without."], "caution": "Some of these results are doubtful; see the notes after them.", "structure": {"cell": {"a": 8.758, "b": 7.67, "c": 7.291}, "sites": [["Cu", "2a", 0, 0.1577, 0], ["Hg", "4b", 0.2475, 0.3282, 0.4918], ["Al", "2a", 0, 0.8324, 0.4999], ["Te", "2a", 0, 0.1446, 0.6475], ["Te", "2a", 0, 0.8524, 0.1398], ["Te", "4b", 0.244, 0.3191, 0.1053]], "relaxed_in": "r²SCAN+rVV10", "starting_structure": "a calculated one from the Alexandria database"}, "values": {"lines_allowed_by_symmetry": 45, "strongest_line_cm-1": null, "strongest_line_percent_of_area": null, "strongest_line_efficiency_1e-9_per_cm_per_sr": null, "total_efficiency_1e-9_per_cm_per_sr": null, "lines": [{"frequency_cm-1": 20, "symmetry": "A2", "area_percent_of_strongest": null, "kinetic_energy_and_motion": "Hg 74%, Te 26%"}, {"frequency_cm-1": 23, "symmetry": "A1", "area_percent_of_strongest": null, "kinetic_energy_and_motion": "Hg 62%, Te 33%"}, {"frequency_cm-1": 29, "symmetry": "A2", "area_percent_of_strongest": null, "kinetic_energy_and_motion": "Hg 80%, Te 19%"}, {"frequency_cm-1": 30, "symmetry": "B1", "area_percent_of_strongest": null, "kinetic_energy_and_motion": "Hg 46%, Te 38%"}, {"frequency_cm-1": 32, "symmetry": "B1", "area_percent_of_strongest": null, "kinetic_energy_and_motion": "Hg 70%, Te 26%"}, {"frequency_cm-1": 35, "symmetry": "A2", "area_percent_of_strongest": null, "kinetic_energy_and_motion": "Hg 56%, Te 32%"}, {"frequency_cm-1": 40, "symmetry": "A2", "area_percent_of_strongest": null, "kinetic_energy_and_motion": "Te 62%, Hg 18%"}, {"frequency_cm-1": 40, "symmetry": "B2", "area_percent_of_strongest": null, "kinetic_energy_and_motion": "Hg 59%, Te 30%"}, {"frequency_cm-1": 42, "symmetry": "A1", "area_percent_of_strongest": null, "kinetic_energy_and_motion": "Hg 61%, Te 29%"}, {"frequency_cm-1": 44, "symmetry": "B1", "area_percent_of_strongest": null, "kinetic_energy_and_motion": "Hg 69%, Te 27%"}, {"frequency_cm-1": 46, "symmetry": "B2", "area_percent_of_strongest": null, "kinetic_energy_and_motion": "Hg 70%, Te 26%"}, {"frequency_cm-1": 52, "symmetry": "A1", "area_percent_of_strongest": null, "kinetic_energy_and_motion": "Te 46%, Hg 36%"}, {"frequency_cm-1": 63, "symmetry": "B2", "area_percent_of_strongest": null, "kinetic_energy_and_motion": "Te 64%, Cu 27%"}, {"frequency_cm-1": 68, "symmetry": "A1", "area_percent_of_strongest": null, "kinetic_energy_and_motion": "Te 59%, Cu 27%"}, {"frequency_cm-1": 89, "symmetry": "B2", "area_percent_of_strongest": null, "kinetic_energy_and_motion": "Hg 52%, Te 34%"}, {"frequency_cm-1": 97, "symmetry": "A2", "area_percent_of_strongest": null, "kinetic_energy_and_motion": "Te 76%, Cu 16%"}, {"frequency_cm-1": 101, "symmetry": "B2", "area_percent_of_strongest": null, "kinetic_energy_and_motion": "Te 58%, Cu 20%, Hg 17%"}, {"frequency_cm-1": 110, "symmetry": "A1", "area_percent_of_strongest": null, "kinetic_energy_and_motion": "Hg 47%, Te 43%"}, {"frequency_cm-1": 112, "symmetry": "B1", "area_percent_of_strongest": null, "kinetic_energy_and_motion": "Te 50%, Hg 25%, Cu 23%"}, {"frequency_cm-1": 115, "symmetry": "A1", "area_percent_of_strongest": null, "kinetic_energy_and_motion": "Te 50%, Hg 27%, Cu 21%"}, {"frequency_cm-1": 117, "symmetry": "B2", "area_percent_of_strongest": null, "kinetic_energy_and_motion": "Te 61%, Hg 22%"}, {"frequency_cm-1": 118, "symmetry": "A2", "area_percent_of_strongest": null, "kinetic_energy_and_motion": "Te 74%, Hg 26%"}, {"frequency_cm-1": 121, "symmetry": "B1", "area_percent_of_strongest": null, "kinetic_energy_and_motion": "Te 93%"}, {"frequency_cm-1": 124, "symmetry": "B1", "area_percent_of_strongest": null, "kinetic_energy_and_motion": "Te 76%, Hg 21%"}, {"frequency_cm-1": 127, "symmetry": "A1", "area_percent_of_strongest": null, "kinetic_energy_and_motion": "Te 93%"}, {"frequency_cm-1": 129, "symmetry": "B2", "area_percent_of_strongest": null, "kinetic_energy_and_motion": "Te 84%, Hg 15%"}, {"frequency_cm-1": 132, "symmetry": "B2", "area_percent_of_strongest": null, "kinetic_energy_and_motion": "Te 88%"}, {"frequency_cm-1": 132, "symmetry": "A2", "area_percent_of_strongest": null, "kinetic_energy_and_motion": "Te 79%, Hg 20%"}, {"frequency_cm-1": 138, "symmetry": "A1", "area_percent_of_strongest": null, "kinetic_energy_and_motion": "Te 91%"}, {"frequency_cm-1": 140, "symmetry": "A1", "area_percent_of_strongest": null, "kinetic_energy_and_motion": "Te 93%"}, {"frequency_cm-1": 143, "symmetry": "A2", "area_percent_of_strongest": null, "kinetic_energy_and_motion": "Te 57%, Cu 32%"}, {"frequency_cm-1": 148, "symmetry": "B2", "area_percent_of_strongest": null, "kinetic_energy_and_motion": "Te 88%"}, {"frequency_cm-1": 149, "symmetry": "B1", "area_percent_of_strongest": null, "kinetic_energy_and_motion": "Te 75%, Hg 20%"}, {"frequency_cm-1": 154, "symmetry": "B1", "area_percent_of_strongest": null, "kinetic_energy_and_motion": "Te 52%, Cu 43%; stretches Cu–Te"}, {"frequency_cm-1": 155, "symmetry": "A2", "area_percent_of_strongest": null, "kinetic_energy_and_motion": "Te 64%, Cu 27%; stretches Cu–Te"}, {"frequency_cm-1": 159, "symmetry": "A1", "area_percent_of_strongest": null, "kinetic_energy_and_motion": "Cu 53%, Te 46%; stretches Cu–Te"}, {"frequency_cm-1": 160, "symmetry": "B2", "area_percent_of_strongest": null, "kinetic_energy_and_motion": "Te 53%, Cu 47%; stretches Cu–Te"}, {"frequency_cm-1": 168, "symmetry": "B2", "area_percent_of_strongest": null, "kinetic_energy_and_motion": "Cu 58%, Te 41%; stretches Cu–Te"}, {"frequency_cm-1": 169, "symmetry": "A1", "area_percent_of_strongest": null, "kinetic_energy_and_motion": "Cu 55%, Te 43%; stretches Cu–Te"}, {"frequency_cm-1": 289, "symmetry": "A1", "area_percent_of_strongest": null, "kinetic_energy_and_motion": "Al 87%; stretches Al–Te"}, {"frequency_cm-1": 292, "symmetry": "B2", "area_percent_of_strongest": null, "kinetic_energy_and_motion": "Al 88%; stretches Al–Te"}, {"frequency_cm-1": 301, "symmetry": "B1", "area_percent_of_strongest": null, "kinetic_energy_and_motion": "Al 89%; stretches Al–Te"}, {"frequency_cm-1": 301, "symmetry": "A1", "area_percent_of_strongest": null, "kinetic_energy_and_motion": "Al 88%; stretches Al–Te"}, {"frequency_cm-1": 305, "symmetry": "A2", "area_percent_of_strongest": null, "kinetic_energy_and_motion": "Al 89%; stretches Al–Te"}, {"frequency_cm-1": 313, "symmetry": "B2", "area_percent_of_strongest": null, "kinetic_energy_and_motion": "Al 89%; stretches Al–Te"}], "optical_modes_by_where_symmetry_allows_them": {"Raman": "10A2", "Raman and infrared": "13A1 + 9B1 + 13B2"}, "mean_electronic_permittivity": 10.68}, "ground_state": {"method": "r²SCAN+rVV10", "program": "dft", "energy_above_hull_meV_per_atom": 7, "magnetic_order": "none"}, "notes_on_the_results": {"notes": ["In r²SCAN+rVV10 the least direct gap is only 0.52 eV, under our limit of 0.7 eV, below which a response of third order depends strongly on the gap, and may not be converged. So the lines' areas are unsettled, and nothing that rests on them counts as a value.", "Its lines under 50 cm⁻¹ aren't counted among the strongest, in the shares or in the efficiencies. They lie close to the laser's own line, and their areas go nearly as the inverse square of an unsure frequency. As calculated, and in percent of the strongest line above 50 cm⁻¹, those areas are 70 at 20, 42 at 23, under 1 at 29, 37 at 30, 13 at 32, 8 at 35, 49 at 40, under 1 at 40, 11 at 42, 5 at 44 and 2 at 46 cm⁻¹.", "By the unsettled areas, the line of largest area above 50 cm⁻¹, at 127 cm⁻¹ and of symmetry A1, has an efficiency of 6283 × 10⁻⁹ per cm and steradian, and 31% of the area of all the transverse lines above 50 cm⁻¹. Together, they have 20537 × 10⁻⁹ per cm and steradian.", "The line at 52 cm⁻¹ is 68% as strong as the strongest, so the calculation's error could make them change places.", "In the vibration at 127 cm⁻¹, with the largest move of an atom taken as 0.1 Å, the first-order changes of length include +0.05 to +0.08 Å for Cu–Te (2.55 to 2.59 Å long, and changing most at 2.55), 0.00 to +0.02 Å for Al–Te (2.62 to 2.64 Å long) and −0.11 to +0.02 Å for Hg–Te (2.82 to 2.83 Å long).", "For the three strongest lines above 50 cm⁻¹ by the unsettled areas, the sites with at least 15% of the kinetic energy are: Te3 (56%), Te2 (22%) and Te1 (16%) in the A1 line at 127 cm⁻¹; Hg (36%), Te1 (25%) and Te2 (20%) in the A1 line at 52 cm⁻¹; Te3 (59%) and Te2 (21%) in the A1 line at 138 cm⁻¹. An element's sites are numbered in the structure's order.", "With a least direct gap of only 0.52 eV in r²SCAN+rVV10, the Raman strengths are rough, and in our test a gap of 1.2 eV gave ZnO the wrong strongest line. They grow fast as a gap narrows, so any error in the gap shows in them, and a laser of 2.33 eV that is near the real gap, or above it, gives other strengths, by resonance."]}, "run_times": {"this_property": ["r²SCAN+rVV10 finite-difference Γ-point phonons with their ground state (16 atoms, 96 k-points): 8.4 min on 16 vCPUs (AMD EPYC).", "r²SCAN DFPT permittivity and Born charges with their ground state (16 atoms, 96 k-points, further k-points of its own for the field's response): 2.9 min on 16 vCPUs (AMD EPYC).", "r²SCAN DFPT Raman tensors and χ⁽²⁾ with their ground state (16 atoms, 36 k-points, 392-point k-mesh for the density and further k-points of its own for the field's response): 2.3 h on 16 vCPUs (Intel Xeon).", "Together these used 40 vCPU-hours."]}}